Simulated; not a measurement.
{"formula": "Li5VO(PO4)2", "space_group": "Ibam", "property": "band gap", "method": {"name": "HSE06, without phonons or spin–orbit coupling", "program": "dft", "known_error": "In our tests on seven magnetic oxides of Ti or V, HSE06's gap was 0.9 to 2.2 eV wider than the measured one."}, "notes": ["HSE06's band edges were sought on its k-mesh, at points where the ground state's bands lie at or near their edges, and where its own levels pointed to a narrower gap. So a place that symmetry doesn't fix is usually taken from those bands, and is only rough.", "Excitations within a partly filled d shell can absorb light far below this gap.", "Coordinates of k are in the reciprocal axes of the conventional cell.", "The remaining notes are on the crystal's structure and ground state.", "r²SCAN+U can choose the wrong magnetic order, or give one to a crystal that really has none.", "With a U, an order of the d orbitals can distort a crystal far more than it really does."], "caution": "The crystal's structure or ground state is in some doubt; see the notes after the results.", "structure": {"cell": {"a": 9.172, "b": 9.192, "c": 7.879}, "sites": [["Li", "4a", 0, 0, 0.25], ["Li", "8f", 0.2752, 0, 0.25], ["Li", "8g", 0, 0.2758, 0.25], ["V", "4d", 0.5, 0, 0], ["P", "8j", 0.2086, 0.2083, 0], ["O", "4b", 0.5, 0, 0.25], ["O", "8j", 0.1237, 0.6807, 0], ["O", "8j", 0.1855, 0.375, 0], ["O", "16k", 0.141, 0.1411, 0.1599]], "relaxed_in": "r²SCAN+U (U = 1 eV on V)", "starting_structure": "a calculated one from the Materials Project"}, "values": {"band_gap_eV": 3.07, "gap_type": "direct", "valence_top_at": "near k = (0, 0, 0.48)", "conduction_bottom_at": "near k = (0, 0, 0.48)", "least_direct_gap_eV": 3.07, "sizes_of_the_largest_moments_within_atomic_spheres_μB": {"V": 1.53}}, "ground_state": {"method": "r²SCAN+U", "program": "dft", "energy_above_hull_meV_per_atom": 50, "band_gap_eV": 1.42, "magnetic_order": "ferromagnetic", "kind_of_order_is_decided_in_this_method": false}, "notes_on_the_results": {"notes": ["Both edges belong to the majority spin.", "The remaining notes are on the crystal's structure and ground state.", "The crystal's structure is within 0.1 Å of space group I4/mcm.", "The crystal's relaxation began in space group I4/mcm with 34 atoms in the primitive cell, and didn't keep that symmetry.", "The magnetic order is undecided, since the lowest states are too close to rank with confidence."]}, "run_times": {"this_property": ["HSE06 single point with band energies (34 atoms, 3×3×3 k-mesh, bands at 8 k-points, spin-polarised): 2.9 min on 16 vCPUs (Intel Xeon)."]}}